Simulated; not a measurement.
{"material": "amorphous SiO₂/largely crystalline HfO₂ with an oxide layer of 75% Zr and 25% Pm", "family": "dipole layers between amorphous silica and largely crystalline hafnia", "design": {"dopant": "Zr", "codopant": "Pm", "share": 25}, "added_cations_1e14_per_cm2": {"Pm": 1.81, "Zr": 5.44}, "method": "Learned potentials made this structure. NEP89 quenched the two films, and PET-MAD relaxed them, and then, with every mass set to 25 u, melted the middle of the stack at 5000 K, held it at 3200 K for 4.5 ps, cooled it to 1400 K in 9 ps and then to 100 K, and relaxed it. r²SCAN in our DFT code at 500 eV (PAW, Γ point, dipole correction) then relaxed it for up to 12 steps, towards 0.12 eV/Å. Atoms tagged 0 stayed where the potentials put them, and those tagged 2 moved as one body. The undoped stacks' and crystalline oxides' values were calculated beforehand in our DFT code, with the same PAW files. A threshold shift is the vacuum step of a blank, which is the same stack with a layer of HfO₂, less this stack's. The learned potential is poor for open 4f shells, so it melted La in place of Pm, and only the DFT relaxation tells the two apart. There Pm is trivalent, with its 4f electrons held in the core, so their levels are left out of the gap.", "check_against_measurements": "This method missed its check: for six elements, differences between mean shifts were 0.32 V off, where 0.25 was allowed and predicting no change gives 0.44. That supports a large change's direction, and not its size. The other quantities are unchecked. No measured shift was compared for Pm. No measured shift was compared for Zr.", "limits": "There is no silicon channel, gate metal or fixed charge, and the layer was put at the interface by hand. The potentials have no explicit long-range electrostatics. PET-MAD's energies favour large dipoles more than r²SCAN's do, so it probably exaggerates differences between layers. The slab's free faces can set its gap. The melt's height is fixed by an assumed volume for each oxide, which the added thickness mostly repeats.", "note": "This is one small glass. Its step scatters from glass to glass by 0.6 to 1.2 V, depending on the layer, so only the mean of many is a prediction. A state's shares are as our DFT code divides it among the atoms, and another division would give other shares.", "caution": "Some of these results are doubtful; see the notes after them.", "zero_of_the_shifts": "The blank only adds HfO₂ to HfO₂, which should shift nothing, yet its vacuum step lies 0.26 ± 0.05 V from that of the stack with no layer, for an unknown cause. So the zero of these shifts is unsure by about that much, and those from the blank were mostly more negative than the measured ones. This layer's mean shift is negative from the blank and positive from the stack with no layer, so the calculation doesn't show which way it moves a threshold.", "threshold_shift_of_all_cells_V": {"mean": -0.224, "standard_error": 0.069, "cells": 126, "mean_from_the_stack_with_no_layer": 0.037}, "r2SCAN": {"vacuum_step_hafnia_less_silica_eV": -1.255, "slab_gap_eV": 4.219, "highest_filled_state_shares": {"O": 0.93, "Si": 0.0, "Hf": 0.04, "Zr": 0.03, "Pm": 0.0}, "lowest_empty_state_shares": {"O": 0.45, "Si": 0.01, "Hf": 0.18, "Zr": 0.35, "Pm": 0.02}, "threshold_shift_V": 0.153, "largest_force_left_eV_per_angstrom": 0.188, "dopants": {"Pm": {"effective_coordination_number": 5.84, "oxygen_bond_angstrom": 2.372, "share_of_its_oxygens_on_Si": 0.42, "share_of_its_oxygens_on_Hf": 0.58}, "Zr": {"effective_coordination_number": 4.69, "oxygen_bond_angstrom": 2.029, "share_of_its_oxygens_on_Si": 0.33, "share_of_its_oxygens_on_Hf": 0.58}}, "Si_O_Si_bridges": 42, "oxygens_on_one_Si": 12, "O_O_bonds": 0}, "structure_from_the_learned_potentials": {"cell_angstrom": [10.5, 10.5, 29.0], "elements": "O Si O Si O O Si Si O Si O Si O O O O Si O O O O Si Si O O O Si O O O O O Si O O O O Si O O O O Si O O Si Si Si O O O Si O O Si O O O O O O Si Si O O O O O Si Si Si Si O O O O O Hf O Hf O Hf O O O O Hf O O O Hf O O O Hf Hf O O O O O Hf O O O Hf O O O O O Hf Hf Hf Hf Hf Hf O O Hf O O O O Hf Hf O Hf O O Hf O Hf O O O O Hf Hf Hf O O O O O Zr Zr Zr O O Zr Pm O O O O O Zr O O O Pm O O O Zr O", "tags": "11000111100000111010100001100110101010001001010000001100100111111111110012121112111122121221121111122122122212211212212221221212222211112212121111111111111111111111111", "positions_angstrom": [[9.976, 6.801, 14.35], [6.083, 2.849, 10.947], [5.775, 4.204, 5.446], [0.482, 7.724, 6.089], [7.397, 4.171, 7.456], [2.633, 3.555, 9.805], [5.587, 10.392, 10.726], [9.373, 8.198, 14.888], [4.906, 3.932, 10.816], [7.151, 4.893, 6.009], [1.87, 5.605, 8.324], [2.647, 4.184, 8.335], [4.549, 8.046, 6.347], [10.038, 4.964, 7.32], [6.881, 2.613, 9.549], [7.479, 5.2, 9.968], [6.482, 6.487, 9.709], [0.224, 9.252, 5.545], [7.596, 7.679, 9.618], [6.677, 8.81, 7.46], [5.602, 1.356, 11.418], [1.114, 0.074, 5.997], [10.056, 5.0, 5.689], [2.691, 8.866, 8.25], [0.391, 0.531, 7.365], [0.61, 1.346, 11.923], [3.311, 4.104, 11.178], [0.072, 7.45, 7.665], [1.223, 1.496, 5.216], [10.113, 5.816, 9.822], [8.591, 1.18, 12.01], [8.544, 4.627, 5.185], [3.002, 9.362, 9.731], [0.797, 4.043, 5.209], [2.74, 5.534, 11.527], [3.434, 2.932, 5.5], [6.892, 10.183, 9.792], [5.918, 7.465, 6.978], [4.088, 4.281, 7.599], [10.306, 6.548, 5.207], [0.936, 8.833, 18.981], [8.363, 1.619, 7.55], [0.286, 5.98, 8.345], [9.534, 3.382, 10.682], [2.669, 10.062, 6.051], [7.835, 4.463, 13.115], [9.507, 0.617, 8.173], [7.537, 9.067, 8.805], [5.611, 6.534, 8.27], [2.092, 7.518, 6.037], [8.942, 9.605, 8.278], [4.738, 3.371, 6.403], [6.973, 3.356, 12.222], [9.85, 1.081, 9.663], [7.131, 2.637, 7.94], [1.788, 3.089, 7.462], [8.846, 5.333, 12.15], [5.706, 2.26, 7.173], [6.842, 6.506, 6.041], [8.859, 5.121, 16.308], [4.318, 10.297, 9.723], [9.74, 1.808, 11.068], [4.549, 7.824, 11.806], [5.509, 6.756, 10.989], [3.27, 8.153, 10.797], [2.579, 0.002, 12.778], [5.457, 9.221, 11.862], [1.716, 10.166, 10.251], [1.272, 10.28, 11.805], [8.982, 4.92, 10.586], [1.808, 2.898, 5.825], [3.081, 8.616, 6.685], [3.47, 2.027, 15.279], [2.106, 9.073, 23.811], [1.595, 2.733, 19.72], [5.606, 9.071, 23.807], [1.345, 0.904, 17.597], [0.231, 0.971, 19.527], [8.535, 7.878, 19.316], [3.857, 2.673, 23.373], [3.786, 8.159, 19.372], [3.533, 2.02, 19.67], [8.112, 7.707, 15.827], [3.465, 3.048, 17.834], [3.859, 4.143, 21.982], [7.358, 4.142, 21.991], [3.778, 6.249, 19.383], [2.115, 6.63, 23.756], [9.465, 0.102, 17.97], [0.356, 4.146, 21.995], [7.356, 2.669, 23.378], [0.056, 8.909, 15.731], [6.663, 3.706, 16.243], [9.106, 6.629, 23.763], [0.32, 4.2, 19.337], [10.451, 7.322, 19.654], [1.983, 5.479, 20.08], [1.849, 6.778, 15.138], [0.13, 3.55, 17.406], [2.11, 3.822, 23.803], [7.36, 1.416, 21.792], [2.79, 9.564, 18.472], [3.865, 6.671, 21.797], [0.349, 1.42, 21.797], [8.826, 1.503, 15.775], [5.609, 5.26, 22.279], [0.354, 9.391, 21.997], [7.359, 6.669, 21.8], [6.546, 6.509, 17.807], [3.855, 9.391, 21.991], [9.104, 3.82, 23.811], [7.19, 2.319, 19.905], [10.405, 0.283, 16.248], [3.858, 7.922, 23.384], [1.98, 2.715, 16.565], [0.356, 7.924, 23.391], [9.106, 5.261, 22.287], [2.159, 0.295, 20.155], [5.608, 1.377, 23.743], [7.357, 7.921, 23.387], [3.855, 1.416, 21.791], [0.35, 6.106, 18.083], [7.359, 9.388, 21.993], [5.608, 6.627, 23.757], [0.357, 5.645, 16.025], [0.355, 2.673, 23.381], [5.336, 2.825, 19.941], [5.607, 0.005, 22.274], [0.358, 6.672, 21.805], [9.104, 9.072, 23.815], [2.105, 0.008, 22.28], [5.604, 3.819, 23.804], [7.362, 6.006, 19.466], [6.313, 0.613, 14.573], [3.605, 6.176, 17.4], [9.497, 2.62, 19.621], [2.105, 1.381, 23.748], [9.105, 0.009, 22.281], [8.417, 3.202, 17.063], [2.11, 5.262, 22.281], [7.365, 1.645, 18.05], [9.103, 1.378, 23.754], [5.53, 5.574, 20.162], [6.346, 0.182, 19.976], [3.878, 7.511, 13.236], [7.7, 9.857, 18.827], [6.969, 5.835, 15.944], [6.68, 9.154, 15.251], [0.924, 1.538, 15.02], [4.114, 0.58, 18.443], [2.384, 1.754, 13.621], [5.33, 1.671, 16.699], [1.502, 4.218, 15.349], [2.988, 3.097, 12.393], [0.467, 9.011, 12.306], [9.346, 5.463, 20.182], [3.223, 9.101, 16.56], [8.008, 1.456, 13.871], [7.631, 4.115, 18.797], [9.091, 0.035, 20.278], [8.533, 9.508, 14.236], [1.51, 6.975, 12.739], [5.597, 7.453, 15.338], [8.629, 3.378, 14.026], [6.929, 5.467, 13.945], [3.596, 7.358, 15.798], [6.582, 9.783, 17.062]]}, "structure_after_r2SCAN": {"cell_angstrom": [10.5, 10.5, 29.0], "elements": "O Si O Si O O Si Si O Si O Si O O O O Si O O O O Si Si O O O Si O O O O O Si O O O O Si O O O O Si O O Si Si Si O O O Si O O Si O O O O O O Si Si O O O O O Si Si Si Si O O O O O Hf O Hf O Hf O O O O Hf O O O Hf O O O Hf Hf O O O O O Hf O O O Hf O O O O O Hf Hf Hf Hf Hf Hf O O Hf O O O O Hf Hf O Hf O O Hf O Hf O O O O Hf Hf Hf O O O O O Zr Zr Zr O O Zr Pm O O O O O Zr O O O Pm O O O Zr O", "tags": "11000111100000111010100001100110101010001001010000001100100111111111110012121112111122121221121111122122122212211212212221221212222211112212121111111111111111111111111", "positions_angstrom": [[10.237, 7.184, 14.004], [6.088, 2.962, 10.926], [5.775, 4.204, 5.446], [0.482, 7.724, 6.089], [7.397, 4.171, 7.456], [2.64, 3.605, 9.826], [5.618, 10.509, 10.65], [9.608, 8.591, 14.503], [4.923, 4.061, 10.769], [7.151, 4.893, 6.009], [1.87, 5.605, 8.324], [2.647, 4.184, 8.335], [4.549, 8.046, 6.347], [10.038, 4.964, 7.32], [6.887, 2.665, 9.544], [7.483, 5.239, 9.985], [6.488, 6.51, 9.701], [0.224, 9.252, 5.545], [7.6, 7.699, 9.626], [6.677, 8.81, 7.46], [5.567, 1.465, 11.372], [1.114, 0.074, 5.997], [10.056, 5.0, 5.689], [2.691, 8.866, 8.25], [0.391, 0.531, 7.365], [0.618, 1.503, 11.858], [3.326, 4.251, 11.156], [0.072, 7.45, 7.665], [1.223, 1.496, 5.216], [10.103, 5.913, 9.812], [8.56, 1.392, 11.841], [8.544, 4.627, 5.185], [3.03, 9.463, 9.692], [0.797, 4.043, 5.209], [2.737, 5.675, 11.489], [3.434, 2.932, 5.5], [6.923, 10.25, 9.74], [5.918, 7.465, 6.978], [4.088, 4.281, 7.599], [10.306, 6.548, 5.207], [1.511, 9.075, 18.708], [8.363, 1.619, 7.55], [0.286, 5.98, 8.345], [9.588, 3.466, 10.502], [2.669, 10.062, 6.051], [7.815, 4.558, 13.109], [9.507, 0.617, 8.173], [7.537, 9.067, 8.805], [5.611, 6.534, 8.27], [2.092, 7.518, 6.037], [8.942, 9.605, 8.278], [4.738, 3.371, 6.403], [6.955, 3.463, 12.215], [9.91, 1.096, 9.625], [7.131, 2.637, 7.94], [1.788, 3.089, 7.462], [8.914, 5.296, 12.146], [5.706, 2.26, 7.173], [6.842, 6.506, 6.041], [9.211, 5.421, 15.949], [4.365, 10.368, 9.633], [9.789, 1.923, 10.961], [4.654, 7.964, 11.77], [5.527, 6.842, 10.967], [3.317, 8.297, 10.82], [2.658, 0.122, 12.712], [5.527, 9.358, 11.801], [1.784, 10.314, 10.213], [1.32, 10.492, 11.763], [9.005, 4.98, 10.565], [1.808, 2.898, 5.825], [3.081, 8.616, 6.685], [3.902, 2.349, 15.272], [2.598, 9.54, 23.658], [2.019, 3.223, 19.441], [6.099, 9.538, 23.654], [1.886, 1.206, 17.452], [0.695, 1.426, 19.357], [9.078, 8.228, 19.164], [4.349, 3.141, 23.22], [4.353, 8.614, 19.192], [4.001, 2.486, 19.532], [8.463, 8.031, 15.572], [3.957, 3.461, 17.685], [4.352, 4.61, 21.829], [7.851, 4.609, 21.838], [4.247, 6.713, 19.221], [2.607, 7.097, 23.602], [9.966, 0.461, 17.836], [0.848, 4.613, 21.841], [7.848, 3.136, 23.224], [0.268, 9.354, 15.344], [6.889, 4.131, 16.226], [9.598, 7.096, 23.609], [0.517, 4.504, 19.128], [11.048, 7.617, 19.508], [2.372, 6.081, 19.877], [2.068, 7.275, 14.975], [0.305, 3.465, 17.343], [2.602, 4.289, 23.65], [7.853, 1.884, 21.638], [3.295, 9.986, 18.294], [4.357, 7.138, 21.644], [0.841, 1.887, 21.643], [9.238, 1.614, 15.515], [6.101, 5.728, 22.126], [0.846, 9.859, 21.844], [7.852, 7.137, 21.647], [7.015, 6.94, 17.649], [4.347, 9.858, 21.837], [9.597, 4.288, 23.658], [7.713, 2.727, 19.681], [10.87, 0.624, 16.12], [4.35, 8.39, 23.23], [2.389, 3.09, 16.519], [0.848, 8.392, 23.237], [9.599, 5.728, 22.134], [2.59, 0.726, 19.986], [6.1, 1.844, 23.59], [7.849, 8.389, 23.234], [4.348, 1.884, 21.638], [0.618, 6.352, 17.869], [7.851, 9.856, 21.84], [6.1, 7.094, 23.603], [0.616, 6.183, 15.837], [0.847, 3.14, 23.228], [5.837, 3.253, 19.698], [6.1, 0.472, 22.121], [0.851, 7.139, 21.652], [9.597, 9.54, 23.662], [2.597, 0.476, 22.127], [6.096, 4.286, 23.65], [7.867, 6.389, 19.274], [6.483, 0.886, 14.619], [3.985, 6.616, 17.243], [9.887, 2.989, 19.8], [2.597, 1.848, 23.594], [9.597, 0.476, 22.128], [8.794, 3.48, 16.557], [2.602, 5.729, 22.128], [7.872, 2.086, 17.796], [9.595, 1.846, 23.601], [6.02, 6.021, 19.992], [6.916, 0.649, 19.796], [4.033, 7.66, 13.217], [8.249, 10.174, 18.742], [7.266, 6.153, 15.82], [6.937, 9.436, 15.299], [1.378, 1.946, 14.922], [4.601, 1.018, 18.363], [2.887, 1.844, 13.644], [5.725, 2.122, 16.692], [1.773, 4.688, 15.515], [3.078, 3.273, 12.416], [0.501, 9.226, 12.262], [9.819, 5.899, 20.084], [3.672, 9.515, 16.356], [8.172, 1.48, 13.754], [8.32, 4.552, 18.53], [9.651, 0.387, 20.134], [8.606, 9.805, 13.92], [1.735, 7.314, 12.653], [5.892, 7.745, 15.232], [8.543, 3.495, 14.129], [6.963, 5.666, 13.851], [3.881, 7.725, 15.603], [7.026, 10.082, 17.081]]}, "notes_on_the_results": {"known_limit": "Where our DFT code holds a lanthanide's 4f shell in the core, it uses pslibrary's PAW files with an added f projector. That projector was set by agreement with VASP, so a repeat in VASP isn't wholly independent. "}, "run_times": ["melt and quench of 2 cells with the learned potential PET-MAD, 64 runs (167 atoms): 2,367 to 5,759 s each on 4 vCPUs (AMD EPYC, Intel Xeon).", "r²SCAN relaxation in our DFT code, 127 runs (167 atoms): 127 to 958 s each on 16 vCPUs (AMD EPYC, Intel Xeon).", "HSE06 single point in our DFT code, 4 runs (167 atoms): 510 to 1,216 s each on 16 vCPUs (AMD EPYC, Intel Xeon)."]}